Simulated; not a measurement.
{"formula": "AgGaSe2", "space_group": "I-42d", "property": "lattice thermal conductivity", "of": {"temperature_K": 600}, "method": {"name": "the phonons' Boltzmann equation with three-phonon, four-phonon and isotope scattering, and wave-like tunnelling between branches, on forces from r²SCAN", "program": "The DFT code, phono3py 4.13 and FourPhonon 1.3, with our own scripts for the force constants", "known_error": "In our tests near 300 K, some in PBEsol, crystals that were too anharmonic for this method or had imaginary modes came out at 0.3 to 4 times the measured value."}, "notes": ["Wavevectors q are in the reciprocal axes of the conventional cell.", "The remaining notes are on the crystal's structure and ground state.", "r²SCAN puts Cu's and Ag's filled d levels too high, so such a compound's gap is typically 0.6 to 1.1 eV too narrow, and can close."], "caution": "Some of these results are doubtful; see the notes after them.", "structure": {"cell": {"a": 6.016, "c": 10.995}, "sites": [["Ag", "4a", 0, 0, 0], ["Ga", "4b", 0, 0, 0.5], ["Se", "8d", 0.2823, 0.25, 0.125]], "relaxed_in": "r²SCAN", "starting_structure": "a measured one from the Crystallography Open Database"}, "values": {"conductivity_W_per_m_K": null}, "ground_state": {"method": "r²SCAN", "program": "dft", "energy_above_hull_meV_per_atom": 0, "magnetic_order": "none"}, "notes_on_the_results": {"notes": ["The conductivity isn't settled at 600 K, since in displacements as large as thermal motion's the cubic forces are 31.9% of the harmonic ones, and we trust this perturbation theory only up to 30%. The fitted force constants give no imaginary phonon.", "Its phonons' widths are on average 12.2% of their frequencies, where we trust this perturbation theory only up to 8%. Without four-phonon scattering, whose calculated rates are unsure once they are so high, the mean width would be 8.0%. The solution itself came to 0.44 W/(m K), as a mean over directions. That and the figures below may be far off, and count as no values. In our tests, crystals that were too anharmonic mostly came out at 0.4 to 0.9 times their measured conductivities, but CuI at 4 times. The force constants were fitted to the forces in 140 randomly displaced supercells, with Born charges found by perturbation theory with r²SCAN.", "By direction, the solution came to 0.45 W/(m K) in the plane of a and b, and 0.41 along c.", "The heat capacity is 1.65 MJ/(m³ K). In displacements as large as classical thermal motion's, the cubic forces are 32% of the harmonic ones. The strongest bonds set that figure, which says little of a loosely held atom. Over all the modes, most of which carry little heat, the phonons' widths are on average 12.2% of their frequencies, and would be 8.0% without four-phonon scattering. Four-phonon collisions make 47% of the scattering of those that carry the heat.", "Half of the heat is carried by phonons below 35 cm⁻¹, and nine tenths below 102, in a spectrum that reaches 262 and whose widest gap runs from 203 to 232. Half is carried by free paths of over 2.6 nm, in modes that hold 1.4% of the heat capacity. Half is carried by phonons that are faster than 1.4 km/s, and half by those that live longer than 1.6 ps. These medians follow whichever modes still carry the heat, so more scattering can raise them.", "By frequency, in steps of 20 cm⁻¹ from zero, the shares of the heat are 29, 29, 15, 7, 10, 2, 2 and 1%, with 5% above 160. By branch, counted from the lowest at each wavevector, the first 6 carry 20, 20, 11, 6, 13 and 4%, and the other 18 together 27%.", "These are the 8 modes with the largest shares of the heat on this mesh of 1,210 wavevectors, each with its number of equivalent wavevectors, its frequency, speed and lifetime, and their joint share: branch 2 at q = (1/11, 0, 0), ×4, 10 cm⁻¹, 1.9 km/s, 41 ps, 6.8%; branch 1 at q = (1/11, 0, 1/5), ×8, 11 cm⁻¹, 1.4 km/s, 26 ps, 4.2%; branch 1 at q = (1/11, 1/11, 1/5), ×8, 14 cm⁻¹, 1.4 km/s, 19 ps, 2.7%; branch 3 at q = (0, 0, 1/5), ×2, 21 cm⁻¹, 3.3 km/s, 8.1 ps, 2.5%; branch 3 at q = (1/11, 0, 0), ×4, 19 cm⁻¹, 3.6 km/s, 3.9 ps, 2.3%; branch 5 at q = (2/11, 1/11, 0), ×8, 42 cm⁻¹, 3.3 km/s, 2.8 ps, 2.1%; branch 1 at q = (1/11, 1/11, 0), ×4, 10 cm⁻¹, 1.4 km/s, 24 ps, 2.0%; branch 1 at q = (1/11, 0, 0), ×4, 9 cm⁻¹, 1.7 km/s, 15 ps, 1.9%. The modes nearest Γ also stand for the longer waves that the mesh misses, so their shares, and those of the lowest frequencies, depend on the mesh. The four-phonon rates are sampled at random, so the lifetime and share of a mode that is scattered mostly that way can be far off.", "It would be 79% higher without four-phonon scattering, the same with one isotope of each element, and 1% lower by relaxation times, which treat every collision as resisting the flow. Tunnelling between modes gives 41% of it, or 0.18 W/(m K), which is left out of the shares of the heat above. Tunnelling isn't calculated again for any figure in grains, with one isotope or without four-phonon scattering. Our own correction for the longest sound waves, which phono3py's mesh samples poorly, gives 7% of the conductivity. In grains of 100 nm, whose walls scatter every phonon, it is 0.41 W/(m K), or 93% as much.", "At 600 K its phonons are strongly damped. Heat then also shifts their frequencies, which is left out, and can change the value by a third or more.", "A separate calculation of its harmonic spectrum, by frozen waves, found no imaginary mode at its own wavevectors."]}, "run_times": {"this_property": ["Drawing of randomly displaced supercells: 1 s on 4 vCPUs (Intel Xeon).", "r²SCAN single point, 70 runs: from 12 s (32 atoms, 12 k-points) to 37 s (40 atoms, 9 k-points) on 16 vCPUs, summing to 25 min.", "r²SCAN single point, 74 runs: from 15 s (24 atoms, 9 k-points) to 1.9 min (40 atoms, 6 k-points) on 4 vCPUs, summing to 51 min.", "r²SCAN DFPT permittivity and Born charges with their ground state (8 atoms, 5×5×5 k-mesh, 10×10×10 k-mesh for the field's response in a reduced basis): 9.0 min on 16 vCPUs (Intel Xeon).", "phono3py and FourPhonon, phonon Boltzmann transport with three-phonon scattering and randomly sampled four-phonon processes, after a fit of force constants to given forces (8 atoms, 1,210 three-phonon q-points): 2.9 min on 16 vCPUs (Intel Xeon).", "Together these used 13 vCPU-hours."]}}